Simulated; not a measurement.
{"formula": "C2H14N6O6P2Zn", "space_group": "Fdd2", "property": "band gap under pressure", "method": {"name": "r²SCAN+rVV10, from cells of slightly less and more volume with the shape and atoms relaxed, at 0 K", "program": "dft", "known_error": "In our tests of r²SCAN on nine mostly stiff crystals without moments, the gap's dE/d ln V was on average 1.0 eV from the measured one and its dE/dP 7 meV per GPa, though a soft crystal's error per GPa can be many times that."}, "notes": ["The remaining notes are on the crystal's structure and ground state.", "The gap in r²SCAN+rVV10 is typically 20 to 30% too narrow, by our tests."], "caution": "Some of these results are doubtful; see the notes after them.", "structure": {"cell": {"a": 11.465, "b": 14.993, "c": 14.33}, "sites": [["Zn", "8a", 0, 0, 0.0002], ["C", "16b", 0.1174, 0.1129, 0.5571], ["P", "16b", 0.1224, 0.1708, 0.0774], ["O", "16b", 0.0443, 0.0888, 0.0912], ["O", "16b", 0.0965, 0.224, 0.9908], ["O", "16b", 0.1184, 0.2281, 0.1672], ["N", "16b", 0.0365, 0.1142, 0.6238], ["N", "16b", 0.0553, 0.2968, 0.8068], ["N", "16b", 0.1202, 0.1762, 0.4923], ["H", "16b", -0.0042, 0.291, 0.7546], ["H", "16b", 0.0196, 0.3339, 0.1306], ["H", "16b", 0.012, 0.3889, 0.3219], ["H", "16b", 0.0435, 0.0691, 0.6759], ["H", "16b", 0.052, 0.2196, 0.4883], ["H", "16b", 0.0703, 0.423, 0.6899], ["H", "16b", 0.059, 0.2519, 0.8595]], "relaxed_in": "r²SCAN+rVV10", "starting_structure": "a measured one from the Crystallography Open Database"}, "values": {"gap_slope_with_pressure_meV_per_GPa": -13.7, "gap_slope_with_log_volume_eV": 0.42, "least_direct_gap_slope_with_log_volume_eV": 0.42, "hydrostatic_bulk_modulus_GPa": 30.3}, "ground_state": {"method": "r²SCAN+rVV10", "program": "dft", "energy_above_hull_meV_per_atom": 67, "band_gap_eV": 5.54, "magnetic_order": "none"}, "notes_on_the_results": {"notes": ["With 2% less and more volume (steps of 0.02 in ln V), and the shape and atoms relaxed, the pressure changes by +0.64 and −0.58 GPa, which is a bulk modulus of 30.3 GPa. Each 1% of volume changes a by 0.67%, b by 0.21% and c by 0.11%.", "The r²SCAN+rVV10 gap changes by −10 meV when squeezed and by +7 meV when stretched, so dE/d ln V is 0.42 eV and dE/dP is −13.7 meV per GPa.", "The gap stays direct, so the least direct gap has nearly the same slope.", "A slope of under 1 eV in the volume is within the method's error, so even its sign is unsure."]}, "run_times": {"this_property": ["r²SCAN+rVV10 relaxation in a fixed cell, 8 runs (62 atoms, 4×4×4 k-mesh): from 58 s (1 step) to 2.3 min (8 steps) on 16 vCPUs, summing to 12 min.", "r²SCAN+rVV10 single point with band energies, 3 runs (62 atoms, 16 k-points, bands at 12 k-points): 10 to 14 s each on 16 vCPUs, summing to 35 s.", "Together these used 3.4 vCPU-hours."]}}